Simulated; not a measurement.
{"formula": "Rb2TeBr6", "space_group": "Fm-3m", "property": "relaxed structure and ground state", "method": {"name": "revPBE+D3", "program": "dft", "in_general": "The crystal is relaxed with density functional theory in a plane-wave PAW code, using revPBE+D3, with spin. That is revPBE, a GGA functional, with the D3(BJ) correction for dispersion forces. DFT starts from a learned potential's guess (PET-MAD or PET-OMat) where that lies near the starting structure, and from the starting structure too where the guess goes far. A few collinear magnetic orders are tried wherever a moment survives, and the relaxation keeps the starting symmetry unless such an order lowers it. All this is at 0 K, for perfectly ordered crystals, without zero-point energy, spin–orbit coupling or a Hubbard U."}, "structure": {"cell": {"a": 10.841}, "sites": [["Rb", "8c", 0.25, 0.25, 0.25], ["Te", "4a", 0, 0, 0], ["Br", "24e", 0.2513, 0, 0]], "relaxed_in": "revPBE+D3", "starting_structure": "a calculated one from the Materials Project", "before_relaxation": {"space_group": "Fm-3m", "cell": {"a": 11.128}, "sites": [["Rb", "8c", 0.25, 0.25, 0.25], ["Te", "4a", 0, 0, 0], ["Br", "24e", 0.2457, 0, 0]]}}, "values": {"volume_Å3_per_atom": 35.4, "density_g_per_cm3": 4.06, "formation_energy_eV_per_atom": -1.098, "band_gap_eV": 1.95, "least_direct_gap_eV": 2.22, "magnetic_order": "none"}, "notes_on_the_results": {"notes": ["Relaxed Rb₂TeBr₆: space group Fm-3m, 9 atoms in the primitive cell, 35.40 Å³ per atom, 4.06 g/cm³", "Neighbours: Rb has 12 Br at 3.83 Å [RbBr₁₂ cuboctahedron]. Te has 6 Br at 2.72 Å [TeBr₆ octahedron]. Br has 1 Te at 2.72 Å and 4 Rb at 3.83 Å.", "Formation energy: −1.098 eV per atom, from bcc Rb (space group Im-3m), trigonal Te (space group P3_121) and solid Br₂ (space group Cmce).", "Magnetism: no moments survive from a start with parallel spins.", "Band gap (revPBE+D3): 1.95 eV, indirect, from W to L. The least direct gap is 2.22 eV, at L."]}, "run_times": {"this_calculation": ["The learned potential PET-MAD, first guess at the structure, which DFT may not use (9 atoms): 13 s on 4 vCPUs (AMD EPYC).", "revPBE+D3 single point (9 atoms, 3×3×3 k-mesh, spin-polarised): 7 s on 4 vCPUs (Intel Xeon).", "revPBE+D3 relaxation, 2 runs (9 atoms): 7 s (5×5×5 k-mesh, 2 steps) and 9 s (3×3×3 k-mesh, 6 steps) on 4 vCPUs (Intel Xeon).", "revPBE+D3 single point with band energies, 2 runs (9 atoms, 3×3×3 k-mesh): 5 s (bands at 13 k-points) and 7 s (bands at 22 k-points) on 4 vCPUs (Intel Xeon).", "s-dftd3, D3 dispersion energies at several volumes (9 atoms): 1 s on 4 vCPUs (Intel Xeon).", "Together these used 3.3 vCPU-minutes."]}}